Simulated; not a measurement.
{"formula": "Ba3RhBi", "space_group": "Pm-3m", "property": "Bader charges", "method": {"name": "r²SCAN+rVV10, with Bader's analysis of the density", "program": "our DFT code", "known_error": "In our tests on over 100 crystals, our DFT code's and VASP's mean charges of an element differed by 0.01 e in the median, and by about 0.3 e at most, in perchlorates, where our DFT code's match a calculation with all the electrons."}, "notes": ["A Bader charge is not an oxidation state: in a salt it's usually smaller, and in an alloy it also counts how the atoms share the space.", "Our own script averages the atoms' charges, and gives any maximum of the density on a bond between two like atoms of a non-metal or metalloid to those atoms.", "Electrons between the atoms, as in an electride, count as an atom's unless the density has a maximum there.", "The values leave out spin–orbit coupling."], "values": {"mean_charges_e": {"Ba": 1.1, "Rh": -1.45, "Bi": -1.85}, "mean_basin_volumes_Å3": {"Ba": 31.1, "Rh": 29.9, "Bi": 69.1}}, "structure": {"cell": {"a": 5.772}, "sites": [["Ba", "3c", 0, 0.5, 0.5], ["Rh", "1b", 0.5, 0.5, 0.5], ["Bi", "1a", 0, 0, 0]], "relaxed_in": "r²SCAN+rVV10", "starting_structure": "a calculated one from the Alexandria database"}, "ground_state": {"method": "r²SCAN+rVV10", "program": "our DFT code", "energy_above_hull_meV_per_atom": 63, "magnetic_order": "none"}, "run_times": {"this_property": ["Our DFT code, r²SCAN+rVV10 single point with Bader charges (5 atoms, 500 k-points): 26 s on 4 vCPUs (Intel Xeon)."]}}